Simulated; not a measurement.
{"formula": "BeI2", "space_group": "I4_1/acd", "property": "the cohesive energy", "method": {"name": "diffusion Monte Carlo on cohesion, starting from the crystal as relaxed in r²SCAN+rVV10", "program": "QMCPACK 4.4.0; Quantum ESPRESSO 7.5", "as_run": ["QMCPACK calculated the energy by diffusion Monte Carlo, with the nodes of LDA's orbitals, for the structure that r²SCAN+rVV10 relaxed, and moved no atom."], "by_quantity": ["cohesive energy: diffusion Monte Carlo"], "in_general": "Fixed-node diffusion Monte Carlo on LDA's orbitals with ccECP pseudopotentials, extrapolated from two supercells and two time steps, without vibrations or spin–orbit coupling. In our tests this set-up missed twelve simple crystals' measurements without zero-point energy (Goldzak et al., 2022) by 0.05 eV per atom on average and 0.12 at most. r²SCAN's average was 0.06. This set-up missed some compounds of Ti or later groups' metals by up to 0.8. Quantum ESPRESSO gives the crystal's orbitals and size corrections, and QMCPACK its energy. The free atoms are QMCPACK's on PySCF's orbitals, or PySCF's alone for H, Li, Be, Na and Mg. Our own scripts extrapolate the energies.", "caveats": ["The error is that of the walks' statistics and of the extrapolation from two supercells to an endless crystal, with an allowance for the fixed nodes and the pseudopotentials. That allowance, 0.06 eV per atom, mostly cancels between two forms of one formula. But a run scatters by about 0.02, or about its statistical error where that is larger, and such scatter doesn't cancel."]}, "notes": ["QMCPACK calculated the energy by diffusion Monte Carlo, with the nodes of LDA's orbitals, for the structure that r²SCAN+rVV10 relaxed, and moved no atom.", "The error is that of the walks' statistics and of the extrapolation from two supercells to an endless crystal, with an allowance for the fixed nodes and the pseudopotentials. That allowance, 0.06 eV per atom, mostly cancels between two forms of one formula. But a run scatters by about 0.02, or about its statistical error where that is larger, and such scatter doesn't cancel. The statistical error is a chosen aim, which longer walks would lower."], "caution": "Some of these results are doubtful; see the notes after them.", "values": {"cohesive_energy_by_diffusion_Monte_Carlo_in_eV_per_atom": 2.73, "correction_by_diffusion_Monte_Carlo_to_the_cohesive_energy_in_eV_per_atom": -0.18}, "structure": {"origin_choice": 2, "cell": {"a": 12.158, "c": 21.407}, "sites": [["Be", "32g", 0.0964, 0.1258, 0.3119], ["I", "16d", 0, 0.25, 0.0071], ["I", "16e", 0.2075, 0, 0.25], ["I", "32g", 0.0263, 0.0191, 0.8758]], "relaxed_in": "r²SCAN+rVV10", "starting_structure": "a measured one from the Crystallography Open Database"}, "notes_on_the_results": {"notes": ["Cohesive energy by diffusion Monte Carlo: 2.73 ± 0.07 eV per atom, from free atoms with the same pseudopotentials, without zero-point motion.", "r²SCAN+rVV10 itself gives 2.91 eV per atom, so the correction by diffusion Monte Carlo is −0.18 ± 0.07.", "The walks were in supercells of 48 and 144 atoms at a time step of 0.025 Ha⁻¹, and in the smaller at 0.05 too. Their cohesive energies were first corrected in LDA, by −0.001 and +0.000 eV per atom for their k-points, and by −0.099 and −0.033 for their size, after Kwee, Zhang and Krakauer (2008). The extrapolation to an endless crystal then changes the larger's by +0.003, and that to no time step by +0.002. The walks' statistics alone give an error of 0.015. Spin–orbit coupling, which is left out, lowers the free atoms by about 0.21 eV per atom, by measured or calculated levels, so the cohesive energy of BeI₂ is too high by up to about that much, here and in a functional alike. In our tests this set-up bound three of four binary compounds of Be too weakly, by about 0.1 eV per atom, so the cohesive energy of BeI₂ may be too low by about that much."], "on_the_method": {"caveats": ["Spin–orbit coupling, which is left out, lowers the free atoms by about 0.21 eV per atom, by measured or calculated levels, so the cohesive energy of BeI₂ is too high by up to about that much, here and in a functional alike. In our tests this set-up bound three of four binary compounds of Be too weakly, by about 0.1 eV per atom, so the cohesive energy of BeI₂ may be too low by about that much."], "uncertainty_of_the_calculation": {"cohesive energy": "0.07 eV per atom"}}}, "run_times": {"this_calculation": ["Quantum ESPRESSO, LDA ground states without and with the KZK finite-size correction (48 atoms, 2×2×2 k-mesh, 110 Ry cutoff): 9.2 min on 32 vCPUs (Intel Xeon)."]}}